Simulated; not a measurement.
{"formula": "Ba6IrAu3", "space_group": "P2_1/c", "property": "Bader charges", "method": {"name": "r²SCAN, with Bader's analysis of the density", "program": "our DFT code", "known_error": "In our tests on over 100 crystals, our DFT code's and VASP's mean charges of an element differed by 0.01 e in the median, and by about 0.3 e at most, in perchlorates, where our DFT code's match a calculation with all the electrons."}, "notes": ["Sites are numbered by element in the order of the structure's list, and are given only where an element's atoms differ by 0.05 e or more.", "A Bader charge is not an oxidation state: in a salt it's usually smaller, and in an alloy it also counts how the atoms share the space.", "Our own script averages the atoms' charges, and gives any maximum of the density on a bond between two like atoms of a non-metal or metalloid to those atoms.", "Electrons between the atoms, as in an electride, count as an atom's unless the density has a maximum there.", "The values leave out spin–orbit coupling."], "structure": {"cell": {"a": 7.931, "b": 8.618, "c": 13.738, "beta": 122.19}, "sites": [["Ba", "4e", 0.0891, 0.0551, 0.2401], ["Ba", "4e", 0.2454, 0.6966, 0.0786], ["Ba", "4e", 0.3723, 0.1724, 0.0632], ["Ir", "2a", 0, 0, 0], ["Au", "2d", 0.5, 0, 0.5], ["Au", "4e", 0.3113, 0.1046, 0.7659]], "relaxed_in": "r²SCAN", "starting_structure": "a calculated one from the Alexandria database"}, "values": {"mean_charges_e": {"Ba": 1.07, "Ir": -1.99, "Au": -1.47}, "charges_of_unlike_sites_e": {"Au1": -1.42, "Au2": -1.5}, "mean_basin_volumes_Å3": {"Ba": 35.1, "Ir": 42.1, "Au": 48.2}}, "ground_state": {"method": "r²SCAN", "program": "our DFT code", "energy_above_hull_meV_per_atom": 14, "magnetic_order": "none"}, "run_times": {"this_property": ["Our DFT code, r²SCAN single point with Bader charges (20 atoms, 120 k-points): 68 s on 16 vCPUs (Intel Xeon)."]}}